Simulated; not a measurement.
{"material": "amorphous SiO₂/largely crystalline HfO₂ with an oxide layer of 50% Ga and 50% In, at 10.9×10¹⁴ cations/cm²", "family": "thinner and thicker dipole layers between amorphous silica and largely crystalline hafnia", "design": {"dopant": "In", "codopant": "Ga", "share": 50, "cations": 12}, "added_cations_1e14_per_cm2": {"Ga": 5.44, "In": 5.44}, "method": "Learned potentials made this structure. NEP89 quenched the two films, and PET-MAD relaxed them, and then, with every mass set to 25 u, melted the middle of the stack at 5000 K, held it at 3200 K for 4.5 ps, cooled it to 1400 K in 9 ps and then to 100 K, and relaxed it. r²SCAN at 500 eV (PAW, Γ point, dipole correction) then relaxed it for up to 12 steps, towards 0.12 eV/Å. Atoms tagged 0 stayed where the potentials put them, and those tagged 2 moved as one body. The undoped stacks' and crystalline oxides' values were calculated beforehand in the DFT code, with the same PAW files. A threshold shift is the vacuum step of a blank, which is the same stack with a layer of HfO₂, less this stack's. The blank's layer has as many cations as this one. What HSE06 adds to the blank is taken from a blank with eight. No cell was tested for whether bonds still join the silica to the hafnia.", "check_against_measurements": "At this dose the method failed its check. With La, Al and Y, mean shifts from the blank were 0.37 V off, where predicting no shift gives 0.29, though the three came out in the measured order. From the stack with no layer, which wasn't the check's zero, they were 0.20 V off. The measured values were interpolated or scaled from other doses, and the other elements and quantities are unchecked at this one. No measured shift was compared for Ga. No measured shift was compared for In.", "limits": "There is no silicon channel, gate metal or fixed charge, and the layer was put at the interface by hand. The potentials have no explicit long-range electrostatics. PET-MAD's energies favour large dipoles more than r²SCAN's do, so it probably exaggerates differences between layers. The slab's free faces can set its gap. The melt's height is fixed by an assumed volume for each oxide, which the added thickness mostly repeats.", "note": "This is one small glass. Its step scatters from glass to glass by 0.6 to 1.2 V, depending on the layer, so only the mean of many is a prediction. A state's shares are as the DFT code divides it among the atoms, and another division would give other shares.", "zero_of_the_shifts": "The blank only adds HfO₂ to HfO₂, which should shift nothing, yet its vacuum step lies 0.41 ± 0.05 V from that of the stack with no layer, for an unknown cause. So the zero of these shifts is unsure by about that much, and those from the blank were mostly more negative than the measured ones. This layer's mean shift is negative from the blank and positive from the stack with no layer, so the calculation doesn't show which way it moves a threshold.", "threshold_shift_of_all_cells_V": {"mean": -0.045, "standard_error": 0.074, "cells": 126, "mean_from_the_stack_with_no_layer": 0.359}, "r2SCAN": {"vacuum_step_hafnia_less_silica_eV": -2.855, "slab_gap_eV": 2.176, "highest_filled_state_shares": {"Si": 0.03, "O": 0.95, "Hf": 0.0, "In": 0.01, "Ga": 0.01}, "lowest_empty_state_shares": {"Si": 0.02, "O": 0.54, "Hf": 0.04, "In": 0.36, "Ga": 0.04}, "threshold_shift_V": 0.926, "largest_force_left_eV_per_angstrom": 0.099, "dopants": {"Ga": {"effective_coordination_number": 3.87, "oxygen_bond_angstrom": 1.865, "share_of_its_oxygens_on_Si": 0.42, "share_of_its_oxygens_on_Hf": 0.42}, "In": {"effective_coordination_number": 4.35, "oxygen_bond_angstrom": 2.109, "share_of_its_oxygens_on_Si": 0.47, "share_of_its_oxygens_on_Hf": 0.47}}, "Si_O_Si_bridges": 40, "oxygens_on_one_Si": 16, "O_O_bonds": 0}, "structure_from_the_learned_potentials": {"cell_angstrom": [10.5, 10.5, 30.0], "elements": "Si Si O O Si O O Si O Si Si Si O O O O Si Si O O O O Si O O O O O Si O Si O O O O O Si O Si O Si O O O O O O O O O Si O Si Si Si Si O Si O O O O O Si Si O O O O O O Si O Hf O Hf O O O O O O O O O Hf O Hf Hf O O O O O O Hf Hf O Hf Hf O O O O O O Hf Hf O Hf Hf Hf O O Hf O Hf O O Hf O Hf O O Hf Hf O Hf O O O O O O Hf O O O O Hf O Hf O O In O O Ga O Ga O O Ga O In O In Ga O O O O Ga O In O O O O In O O Ga In", "tags": "011000010001101000101101010110100101011010111000000101110001111011010101222121111121211212211212111121122221112122212222222212112221112211221111111111111111111111111111111111", "positions_angstrom": [[4.136, 7.156, 6.321], [6.962, 8.733, 12.693], [7.815, 2.125, 10.929], [8.192, 3.64, 8.639], [0.783, 10.255, 5.973], [3.46, 0.611, 9.005], [5.888, 6.121, 8.54], [4.929, 6.663, 13.674], [10.328, 5.417, 7.918], [1.398, 2.364, 6.466], [1.23, 7.497, 5.892], [8.95, 4.44, 15.288], [10.108, 9.151, 12.107], [1.045, 3.868, 6.042], [3.081, 5.099, 10.84], [9.166, 0.664, 8.838], [3.33, 0.616, 7.398], [4.938, 7.411, 8.936], [0.765, 0.244, 14.771], [4.761, 0.127, 6.858], [6.962, 10.312, 12.22], [7.674, 4.915, 16.11], [5.347, 4.935, 7.518], [0.918, 3.798, 17.382], [4.253, 4.158, 8.427], [7.837, 7.958, 11.554], [7.31, 9.97, 7.074], [1.536, 6.451, 9.599], [9.444, 7.788, 11.361], [4.71, 5.647, 6.202], [8.762, 3.218, 10.151], [0.608, 2.029, 7.848], [0.932, 1.259, 5.338], [1.002, 0.19, 9.862], [3.703, 7.352, 7.88], [5.503, 4.176, 10.834], [5.804, 9.42, 7.142], [3.375, 2.666, 10.469], [9.865, 4.952, 12.485], [8.168, 1.87, 6.692], [0.108, 1.302, 9.217], [9.794, 10.191, 6.569], [5.487, 1.032, 10.434], [5.993, 2.157, 12.781], [5.578, 0.253, 17.237], [0.265, 6.257, 5.449], [1.03, 7.616, 7.522], [5.348, 8.243, 6.074], [2.071, 10.156, 6.991], [5.714, 8.797, 8.646], [7.937, 3.423, 7.066], [10.241, 2.556, 10.159], [8.584, 0.428, 7.316], [3.861, 1.129, 10.453], [4.076, 4.061, 10.074], [2.702, 6.684, 10.695], [6.418, 3.913, 6.889], [10.377, 4.962, 6.356], [2.784, 7.264, 5.464], [4.181, 7.347, 10.34], [0.83, 4.379, 12.94], [3.502, 6.118, 13.17], [7.72, 8.717, 14.143], [0.256, 6.779, 8.686], [1.053, 5.225, 16.556], [8.822, 4.571, 13.69], [2.973, 2.084, 6.768], [9.739, 7.551, 9.74], [0.846, 8.879, 5.122], [2.062, 7.72, 11.738], [8.918, 4.305, 6.111], [6.614, 1.256, 11.543], [3.536, 0.315, 24.814], [10.156, 7.312, 23.351], [6.022, 2.063, 23.05], [8.337, 5.472, 20.706], [6.02, 5.562, 23.058], [4.812, 7.287, 21.218], [7.372, 0.432, 20.201], [5.92, 2.229, 15.396], [8.368, 0.216, 15.886], [9.714, 2.102, 19.236], [0.771, 9.061, 23.058], [9.953, 8.414, 15.879], [0.768, 5.563, 23.064], [0.715, 7.039, 19.498], [7.437, 7.358, 20.844], [2.243, 2.064, 24.442], [4.78, 9.222, 16.083], [8.784, 3.812, 24.819], [8.745, 2.068, 22.855], [0.039, 9.002, 19.307], [9.839, 0.284, 21.178], [3.498, 2.07, 22.858], [7.938, 8.679, 18.786], [10.156, 3.813, 23.348], [3.548, 1.975, 20.726], [9.268, 2.833, 15.664], [0.4, 3.8, 19.433], [8.389, 2.096, 20.782], [6.021, 9.062, 23.055], [3.004, 2.058, 16.139], [9.889, 3.83, 21.224], [3.496, 9.061, 22.862], [3.534, 3.812, 24.817], [8.742, 5.562, 22.862], [2.242, 5.561, 24.447], [3.682, 9.083, 20.801], [4.638, 7.231, 15.211], [8.784, 8.963, 20.6], [2.242, 9.061, 24.446], [0.634, 0.533, 19.542], [8.784, 0.315, 24.809], [8.783, 7.312, 24.821], [7.491, 9.061, 24.443], [9.965, 7.282, 21.164], [10.159, 0.313, 23.342], [6.343, 3.811, 24.868], [3.493, 5.562, 22.861], [7.493, 2.064, 24.439], [3.533, 7.312, 24.816], [4.909, 0.313, 23.344], [6.346, 0.314, 24.868], [1.093, 3.811, 24.874], [3.593, 5.725, 20.629], [7.491, 5.561, 24.446], [7.343, 3.729, 20.797], [4.717, 2.282, 17.032], [1.096, 0.314, 24.869], [1.093, 7.315, 24.878], [6.343, 7.313, 24.871], [1.772, 5.188, 20.014], [4.714, 0.372, 21.305], [2.342, 7.586, 20.493], [4.905, 3.812, 23.343], [8.745, 9.059, 22.86], [4.282, 3.86, 21.094], [7.016, 2.58, 17.754], [0.771, 2.064, 23.055], [4.906, 7.31, 23.345], [4.936, 4.311, 17.186], [6.197, 7.464, 19.164], [5.068, 9.184, 19.366], [1.748, 2.373, 19.922], [1.635, 9.655, 11.453], [10.218, 5.377, 15.703], [9.968, 6.553, 12.263], [2.51, 4.662, 13.587], [5.956, 5.415, 13.611], [5.885, 0.346, 19.11], [0.858, 0.536, 17.577], [3.822, 3.297, 13.513], [7.639, 1.846, 16.152], [5.533, 7.985, 12.902], [3.866, 6.097, 16.804], [9.765, 5.535, 19.207], [0.878, 1.97, 16.053], [4.649, 1.652, 14.06], [4.481, 10.433, 14.595], [1.408, 6.462, 17.562], [2.353, 5.126, 15.556], [2.372, 0.028, 20.362], [6.784, 4.42, 17.609], [6.194, 7.987, 17.096], [8.076, 8.796, 16.676], [4.357, 6.392, 18.825], [3.055, 8.744, 16.86], [7.066, 5.618, 18.964], [9.053, 4.475, 11.14], [9.534, 9.732, 14.167], [4.644, 1.795, 19.071], [3.272, 0.344, 11.731], [5.425, 3.993, 12.632], [1.192, 9.343, 16.393]]}, "structure_after_r2SCAN": {"cell_angstrom": [10.5, 10.5, 30.0], "elements": "Si Si O O Si O O Si O Si Si Si O O O O Si Si O O O O Si O O O O O Si O Si O O O O O Si O Si O Si O O O O O O O O O Si O Si Si Si Si O Si O O O O O Si Si O O O O O O Si O Hf O Hf O O O O O O O O O Hf O Hf Hf O O O O O O Hf Hf O Hf Hf O O O O O O Hf Hf O Hf Hf Hf O O Hf O Hf O O Hf O Hf O O Hf Hf O Hf O O O O O O Hf O O O O Hf O Hf O O In O O Ga O Ga O O Ga O In O In Ga O O O O Ga O In O O O O In O O Ga In", "tags": "011000010001101000101101010110100101011010111000000101110001111011010101222121111121211212211212111121122221112122212222222212112221112211221111111111111111111111111111111111", "positions_angstrom": [[4.136, 7.156, 6.321], [6.987, 8.86, 12.6], [7.87, 2.255, 10.932], [8.192, 3.64, 8.639], [0.783, 10.255, 5.973], [3.46, 0.611, 9.005], [5.888, 6.121, 8.54], [4.948, 6.831, 13.504], [10.328, 5.417, 7.918], [1.398, 2.364, 6.466], [1.23, 7.497, 5.892], [8.943, 4.569, 15.109], [10.124, 9.258, 12.023], [1.045, 3.868, 6.042], [3.056, 5.093, 10.867], [9.166, 0.664, 8.838], [3.33, 0.616, 7.398], [4.938, 7.411, 8.936], [0.774, 0.433, 14.523], [4.761, 0.127, 6.858], [7.066, 10.457, 12.203], [7.674, 5.05, 15.939], [5.347, 4.935, 7.518], [0.927, 3.993, 17.134], [4.253, 4.158, 8.427], [7.851, 8.086, 11.467], [7.31, 9.97, 7.074], [1.526, 6.395, 9.592], [9.458, 7.892, 11.3], [4.71, 5.647, 6.202], [8.826, 3.29, 10.108], [0.608, 2.029, 7.848], [0.932, 1.259, 5.338], [1.015, 0.218, 9.857], [3.703, 7.352, 7.88], [5.526, 4.288, 10.764], [5.804, 9.42, 7.142], [3.439, 2.68, 10.48], [9.875, 5.066, 12.367], [8.168, 1.87, 6.692], [0.105, 1.314, 9.209], [9.794, 10.191, 6.569], [5.563, 1.073, 10.363], [5.999, 2.279, 12.67], [5.6, 0.409, 17.019], [0.265, 6.257, 5.449], [1.03, 7.616, 7.522], [5.348, 8.243, 6.074], [2.071, 10.156, 6.991], [5.714, 8.797, 8.646], [7.937, 3.423, 7.066], [10.275, 2.575, 10.158], [8.584, 0.428, 7.316], [3.932, 1.153, 10.417], [4.082, 4.093, 10.063], [2.681, 6.698, 10.678], [6.418, 3.913, 6.889], [10.377, 4.962, 6.356], [2.784, 7.264, 5.464], [4.168, 7.338, 10.334], [0.832, 4.49, 12.837], [3.522, 6.295, 13.01], [7.714, 8.794, 14.063], [0.256, 6.779, 8.686], [1.044, 5.42, 16.301], [8.792, 4.62, 13.511], [2.973, 2.084, 6.768], [9.759, 7.603, 9.706], [0.846, 8.879, 5.122], [1.992, 7.778, 11.65], [8.918, 4.305, 6.111], [6.669, 1.364, 11.478], [3.495, 0.491, 24.545], [10.115, 7.489, 23.082], [5.981, 2.24, 22.782], [8.332, 5.656, 20.445], [5.979, 5.738, 22.789], [4.781, 7.458, 20.96], [7.367, 0.572, 19.975], [5.949, 2.382, 15.222], [8.371, 0.365, 15.664], [9.709, 2.276, 18.962], [0.73, 9.237, 22.79], [9.987, 8.588, 15.656], [0.727, 5.74, 22.795], [0.689, 7.215, 19.235], [7.42, 7.542, 20.594], [2.202, 2.24, 24.174], [4.778, 9.369, 15.894], [8.744, 3.988, 24.55], [8.704, 2.244, 22.586], [0.025, 9.181, 19.069], [9.822, 0.475, 20.92], [3.457, 2.246, 22.59], [7.939, 8.83, 18.528], [10.115, 3.989, 23.079], [3.519, 2.138, 20.465], [9.288, 2.984, 15.521], [0.39, 3.975, 19.161], [8.381, 2.271, 20.497], [5.98, 9.238, 22.786], [3.007, 2.225, 15.908], [9.874, 4.001, 20.959], [3.456, 9.237, 22.593], [3.493, 3.989, 24.548], [8.702, 5.738, 22.594], [2.201, 5.738, 24.178], [3.652, 9.252, 20.53], [4.636, 7.394, 15.034], [8.767, 9.148, 20.329], [2.201, 9.238, 24.177], [0.626, 0.712, 19.273], [8.744, 0.492, 24.54], [8.742, 7.489, 24.552], [7.45, 9.237, 24.174], [9.939, 7.437, 20.904], [10.118, 0.489, 23.073], [6.302, 3.988, 24.6], [3.452, 5.738, 22.592], [7.452, 2.24, 24.17], [3.492, 7.488, 24.547], [4.868, 0.49, 23.076], [6.305, 0.491, 24.6], [1.052, 3.987, 24.606], [3.565, 5.894, 20.36], [7.45, 5.738, 24.177], [7.342, 3.903, 20.543], [4.707, 2.416, 16.809], [1.055, 0.49, 24.6], [1.052, 7.491, 24.61], [6.302, 7.49, 24.602], [1.742, 5.365, 19.765], [4.693, 0.536, 21.046], [2.328, 7.754, 20.214], [4.864, 3.989, 23.074], [8.704, 9.235, 22.592], [4.247, 4.027, 20.837], [7.057, 2.704, 17.609], [0.73, 2.241, 22.786], [4.865, 7.487, 23.076], [4.947, 4.426, 16.996], [6.187, 7.628, 18.914], [5.057, 9.351, 19.117], [1.735, 2.548, 19.653], [1.693, 9.737, 11.44], [10.2, 5.548, 15.46], [9.936, 6.675, 12.249], [2.546, 4.802, 13.345], [5.991, 5.598, 13.485], [5.889, 0.508, 18.876], [0.885, 0.714, 17.327], [3.87, 3.47, 13.395], [7.656, 1.982, 15.988], [5.532, 8.166, 12.751], [3.89, 6.192, 16.56], [9.741, 5.704, 18.938], [0.89, 2.155, 15.801], [4.63, 1.794, 13.895], [4.476, 10.584, 14.428], [1.364, 6.659, 17.313], [2.357, 5.303, 15.329], [2.347, 0.209, 20.134], [6.787, 4.532, 17.425], [6.202, 8.127, 16.88], [8.082, 8.912, 16.405], [4.341, 6.54, 18.571], [3.06, 8.965, 16.69], [7.047, 5.78, 18.736], [9.14, 4.617, 10.986], [9.511, 9.92, 13.977], [4.634, 1.946, 18.838], [3.369, 0.381, 11.716], [5.497, 4.135, 12.552], [1.218, 9.528, 16.127]]}, "run_times": ["melt and quench of 2 cells with the learned potential PET-MAD, 64 runs (174 atoms): 2,272 to 5,808 s each on 4 vCPUs (AMD EPYC, Intel Xeon).", "r²SCAN relaxation, 127 runs (174 atoms): 98 to 1,355 s each on 16 vCPUs (AMD EPYC, Intel Xeon).", "HSE06 single point, 4 runs (174 atoms): 565 to 763 s each on 16 vCPUs (AMD EPYC)."]}